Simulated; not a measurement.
{"property": "how strain changes a point defect's energies", "host": "B20 CoSi", "formula": "CoSi", "defect": "a vacancy of Co", "symbol": "v_Co", "method": "Plane-wave PAW DFT, in a supercell of 128 sites with 4×4×4 k-points, Methfessel–Paxton smearing of 0.2 eV and the defect's own symmetry, at 0 K and without vibrations, dispersion or spin–orbit coupling. It started on that site and was rattled and relaxed, and no other site was searched. PBEsol relaxed the atoms to 0.005 eV/Å without strain, and to 0.01 at each strain of the series. r²SCAN and RPBE each moved the atoms again, without strain. Each method has its own lattice and elastic constants, and its cutoff's middle is 390 eV in PBEsol, 570 eV in r²SCAN and 390 eV in RPBE. Each relaxed cell was searched for lower electronic states of that symmetry. A strained one starts from the unstrained structure and magnetic order, so another form may come lower under strain. Dipoles come from the stress less the perfect supercell's, averaged over the defect's own symmetry.", "known_error": "On about 4×4×4 k-points the main method (PBEsol, or RPBE in Fe, Co and Ni) missed 63 measured volumes of solutes and vacancies in elemental metals by just over 25% of their mean size on average, with every clear sign right, which narrowly fails a mark that was set beforehand. It was worst in iron and for both vacancies that were checked, whose contractions came out about twice the measured ones. No compound was checked. The series' departures from straight lines depend on the k-mesh, and are unsure.", "definitions": "Strain and stress are positive in tension. The conventional cell's a lies along x and its b in the plane of x and y, and tensors are listed as xx, yy, zz, yz, xz and xy. The elastic dipole is minus the formation energy's slope in the strain, with the atoms' chemical potentials fixed. The relaxation volume is that energy's slope in the pressure, where 1 Å³ is 6.24 meV/GPa. It's the crystal's change of volume at a fixed number of sites. An atom's listed neighbours are only its nearest, and may leave out bonds that are over about a tenth longer. So these volumes and the series leave out the new site that a vacancy's atom may take elsewhere, which its formation volume and enthalpy would include. Under biaxial strain the crystal is a film on the named plane with a free face, and under uniaxial stress a bar along the named direction with free sides, both by linear elasticity.", "notes": [], "host_crystal": {"space_group": "P2_13", "a_b_c_Å": {"PBEsol": [4.385, 4.385, 4.385], "r²SCAN": [4.382, 4.382, 4.382], "RPBE": [4.458, 4.458, 4.458]}, "volume_per_atom_Å3": {"PBEsol": 10.54, "r²SCAN": 10.52, "RPBE": 11.08}, "bulk_modulus_GPa": {"PBEsol": 241, "r²SCAN": 246, "RPBE": 208}, "elastic_constants_in_PBEsol_GPa": {"C11": 406, "C12": 159, "C44": 131}}, "structure_in_PBEsol": {"point_group_within_0.04_Å": "3", "in_words": "A site of Co, which in the perfect crystal has 7 neighbours at a mean 2.35 Å, is empty, with 4 Si at 2.20 to 2.26 Å and 3 Si at 2.41 Å from its middle.", "nearest_atoms_Å": ["Si -1.26 -1.26 -1.26", "Si 0.03 0.84 -2.09", "Si 0.84 -2.09 0.03", "Si -2.09 0.03 0.84", "Si 2.26 0.06 0.87", "Si 0.06 0.87 2.26", "Si 0.87 2.26 0.06"]}, "elastic_dipole_eV": {"PBEsol": [-4.2, -4.2, -4.2, 0.3, 0.3, 0.3], "r²SCAN": [-4.0, -4.0, -4.0, 0.3, 0.3, 0.3], "RPBE": [-3.9, -3.9, -3.9, 0.3, 0.3, 0.3]}, "relaxation_volume_Å3": {"PBEsol": -2.8, "r²SCAN": -2.6, "RPBE": -3.0}, "slopes_of_the_formation_energy": {"meV_per_%_of_biaxial_strain": {"(0 0 1)": {"PBEsol": 51, "r²SCAN": 49, "RPBE": 47}}, "meV_per_%_of_strain_under_uniaxial_stress": {"[1 0 0]": {"PBEsol": 18, "r²SCAN": 18, "RPBE": 17}}}, "agreement_of_the_methods": "Each of the defect's volumes and slopes has 3 methods. Of the 3 that aren't close to zero, they agree on every sign, and their range is a median 9% of the largest size.", "series_in_PBEsol": {"hydrostatic_pressure": {"volume_change_%": [-1.5, 0.0, 1.5], "pressure_GPa": [3.76, 0.0, -3.48], "defect": {"change_in_formation_energy_meV": [-67, 0, 59], "mean_distance_from_an_empty_site_of_Co_to_its_neighbours_Å": [2.3, 2.315, 2.33]}}, "biaxial_strain_on_(0 0 1)": {"strain_%": [-2.0, -1.0, 0.0, 1.0, 2.0], "stress_GPa": [-9.63, -4.6, 0.0, 4.21, 8.05], "volume_change_per_unit_strain": 1.22, "defect": {"change_in_formation_energy_meV": [-125, -57, 0, 46, 83], "mean_distance_from_an_empty_site_of_Co_to_its_neighbours_Å": [2.29, 2.303, 2.315, 2.327, 2.338]}}, "uniaxial_stress_along_[1 0 0]": {"strain_%": [-1.0, 0.0, 1.0], "stress_GPa": [-3.31, 0.0, 3.02], "volume_change_per_unit_strain": 0.44, "defect": {"change_in_formation_energy_meV": [-20, 0, 17], "mean_distance_from_an_empty_site_of_Co_to_its_neighbours_Å": [2.31, 2.315, 2.319]}}}, "run_times": ["PBEsol relaxation, in the DFT code (127 atoms): 21 s on 32 vCPUs (AMD EPYC).", "PBEsol relaxation and search for lower states of the perfect supercell, in the DFT code (128 atoms): 75 s on 32 vCPUs (AMD EPYC).", "PBEsol relaxation and search for lower states, in the DFT code (127 atoms): 158 s on 32 vCPUs (AMD EPYC).", "PBEsol relaxations and searches for lower states under strain of the perfect supercell, in the DFT code, 3 runs (128 atoms): 165 to 366 s each on 32 vCPUs (AMD EPYC).", "PBEsol relaxations and searches for lower states under strain, in the DFT code, 3 runs (127 atoms): 304 to 1,111 s each on 32 vCPUs (AMD EPYC).", "r²SCAN relaxation and search for lower states of the perfect supercell, in the DFT code (128 atoms): 139 s on 32 vCPUs (AMD EPYC).", "r²SCAN relaxation and search for lower states, in the DFT code (127 atoms): 417 s on 32 vCPUs (AMD EPYC).", "RPBE relaxation and search for lower states of the perfect supercell, in the DFT code (128 atoms): 73 s on 32 vCPUs (AMD EPYC).", "RPBE relaxation and search for lower states, in the DFT code (127 atoms): 222 s on 32 vCPUs (AMD EPYC)."]}